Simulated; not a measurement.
{"formula": "Ba6PdSe5", "space_group": "C2/m", "property": "electric field gradients and quadrupole couplings", "method": {"name": "r²SCAN+rVV10", "program": "dft", "known_error": "In our tests on 74 crystals, 83 quadrupole couplings of various elements lay typically 10% from the measured ones, and within 25% four times in five, though small ones can be far off."}, "notes": ["The gradients are for atoms at rest. Vzz is the tensor's principal value of largest size. A coupling is the size of eQVzz/h, for the isotope's tabulated quadrupole moment Q (Stone, IAEA, INDC(NDS)-0833, 2021). A site's number counts its element's sites in the structure's order.", "The remaining notes are on the crystal's structure and ground state.", "The gap in r²SCAN+rVV10 is typically 20 to 30% too narrow, by our tests."], "structure": {"cell": {"a": 8.066, "b": 13.97, "c": 8.066, "beta": 109.47}, "sites": [["Ba", "4i", 0.2478, 0, 0.7514], ["Ba", "8j", 0.2482, 0.1654, 0.2485], ["Pd", "2a", 0, 0, 0], ["Se", "2d", 0, 0.5, 0.5], ["Se", "4g", 0, 0.3335, 0], ["Se", "4h", 0, 0.1678, 0.5]], "relaxed_in": "r²SCAN+rVV10", "starting_structure": "a calculated one from the Alexandria database"}, "values": {"sites": {"Ba1": {"Vzz_1e21_V_per_m2": 4.18, "asymmetry": 0.04, "Vzz_axis": "along its bonds to Pd and Se", "isotope": "137Ba", "quadrupole_coupling_size_MHz": 23.9, "highest_NQR_line_MHz": 11.9}, "Ba2": {"Vzz_1e21_V_per_m2": 4.14, "asymmetry": 0.03, "Vzz_axis": "along its bonds to Pd and Se", "isotope": "137Ba", "quadrupole_coupling_size_MHz": 23.6, "highest_NQR_line_MHz": 11.8}, "Pd": {"Vzz_1e21_V_per_m2": null}, "Se1": {"Vzz_1e21_V_per_m2": 1.08, "asymmetry": 0.65}, "Se2": {"Vzz_1e21_V_per_m2": -0.32, "asymmetry": 0.01}, "Se3": {"Vzz_1e21_V_per_m2": -0.61, "asymmetry": 0.03}}}, "ground_state": {"method": "r²SCAN+rVV10", "program": "dft", "energy_above_hull_meV_per_atom": 41, "magnetic_order": "none"}, "notes_on_the_results": {"notes": ["In 10²¹ V/m², Vzz comes out as +0.08 (asymmetry 0.09) at Pd. That isn't given as a value, since it's what is left of large parts that cancel, on which our codes have disagreed."]}, "run_times": {"this_property": ["r²SCAN+rVV10 single point with electric field gradients (12 atoms, 96 k-points): 21 s on 16 vCPUs (AMD EPYC)."]}}